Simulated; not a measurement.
{"formula": "SrRh2Sb2", "space_group": "C2/m", "property": "Mössbauer parameters", "of": {"nucleus": "121Sb"}, "method": {"name": "r²SCAN", "program": "dft", "known_error": "In our tests its isomer shifts missed 16 measured ones by 0.5 mm/s on average, and its quadrupole couplings missed 83 measured ones of various elements, three of them Sb's, by 10% in the median."}, "notes": ["The parameters are for atoms at rest. Velocities are for the γ ray of 37.13 keV. The coupling is eQVzz, for the ground level's tabulated quadrupole moment Q of −543 mb (Stone, IAEA, INDC(NDS)-0833, 2021).", "The isomer shift is against InSb, from the density at the nucleus by a straight line that is fitted to the measured shifts of 16 sites. In our tests that line put InSb itself at +0.47 mm/s, and not at zero. How well it ranks similar crystals hasn't been tested.", "Spin–orbit coupling is left out, which can move the gradients at and beside Sb. In our tests it moved some heavy elements' by next to nothing, and Bi's in Bi₂Se₃ by over half."], "structure": {"cell": {"a": 6.078, "b": 7.132, "c": 5.969, "beta": 116.57}, "sites": [["Sr", "2a", 0, 0, 0], ["Rh", "4h", 0, 0.2125, 0.5], ["Sb", "4i", 0.384, 0, 0.7028]], "relaxed_in": "r²SCAN", "starting_structure": "a calculated one from the Alexandria database"}, "values": {"sites": {"Sb": {"isomer_shift_mm_per_s": 0.93, "quadrupole_coupling_mm_per_s": -10.14, "Vzz_1e21_V_per_m2": 23.1, "asymmetry": 0.12, "Vzz_axis": "at 82° to its shortest bond (to Rh)"}}}, "ground_state": {"method": "r²SCAN", "program": "dft", "energy_above_hull_meV_per_atom": 11, "magnetic_order": "none"}, "notes_on_the_results": {"notes": ["By Löwdin's projections, Sb's valence shell holds 1.52 s and 3.37 p electrons, of which the p orbital along the axis of Vzz holds 1.00 electrons, and the two across it 1.18 each on average. These counts move charge from anions to cations, so they compare only between sites with like neighbours, and to about 0.03 electron. In our tests an imbalance of under 0.2 electron followed the gradient poorly. In a few test crystals an s electron was worth about −19 mm/s of shift, and a p electron +1.", "The remaining notes are on the crystal's structure and ground state.", "The crystal lies 11 meV per atom above another structure of this formula, one from OQMD in space group P4/nmm."]}, "run_times": {"this_property": ["r²SCAN single point with electric field gradients, 2 runs (5 atoms): 12 s (1,960 k-points) and 21 s (3,456 k-points) on 16 vCPUs (AMD EPYC).", "r²SCAN single point (5 atoms, 768 k-points): 30 s on 4 vCPUs (AMD EPYC).", "Together these used 11 vCPU-minutes."]}}